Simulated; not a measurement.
{"formula": "Rb2Zn2SbAs", "space_group": "P-6m2", "property": "electric field gradients and quadrupole couplings", "method": {"name": "r²SCAN+rVV10", "program": "dft", "known_error": "In our tests on 74 crystals, 83 quadrupole couplings of various elements lay typically 10% from the measured ones, and within 25% four times in five, though small ones can be far off."}, "notes": ["The gradients are for atoms at rest. Vzz is the tensor's principal value of largest size. A coupling is the size of eQVzz/h, for the isotope's tabulated quadrupole moment Q (Stone, IAEA, INDC(NDS)-0833, 2021). A site's number counts its element's sites in the structure's order.", "Spin–orbit coupling is left out, which can move the gradients at and beside Sb. In our tests it moved some heavy elements' by next to nothing, and Bi's in Bi₂Se₃ by over half."], "caution": "Some of these results are doubtful; see the notes after them.", "structure": {"cell": {"a": 4.39, "c": 10.944}, "sites": [["Rb", "2g", 0, 0, 0.2422], ["Zn", "1c", "1/3", "2/3", 0], ["Zn", "1f", "2/3", "1/3", 0.5], ["Sb", "1d", "1/3", "2/3", 0.5], ["As", "1e", "2/3", "1/3", 0]], "relaxed_in": "r²SCAN+rVV10", "starting_structure": "a calculated one from the Open Quantum Materials Database"}, "values": {"sites": {"Rb": {"Vzz_1e21_V_per_m2": -3.89, "asymmetry": 0.0, "isotope": "87Rb", "quadrupole_coupling_size_MHz": 12.6, "highest_NQR_line_MHz": 6.28}, "Zn1": {"Vzz_1e21_V_per_m2": 10.8, "asymmetry": 0.0, "isotope": "67Zn", "quadrupole_coupling_size_MHz": 31.9, "highest_NQR_line_MHz": 9.57}, "Zn2": {"Vzz_1e21_V_per_m2": 12.7, "asymmetry": 0.0, "isotope": "67Zn", "quadrupole_coupling_size_MHz": 37.3, "highest_NQR_line_MHz": 11.2}, "Sb": {"Vzz_1e21_V_per_m2": -4.86, "asymmetry": 0.0, "isotope": "121Sb", "quadrupole_coupling_size_MHz": 63.8, "highest_NQR_line_MHz": 19.1}, "As": {"Vzz_1e21_V_per_m2": -11.9, "asymmetry": 0.0, "Vzz_axis": "along c", "isotope": "75As", "quadrupole_coupling_size_MHz": 89.5, "highest_NQR_line_MHz": 44.7}}}, "ground_state": {"method": "r²SCAN+rVV10", "program": "dft", "energy_above_hull_meV_per_atom": 27, "magnetic_order": "none"}, "notes_on_the_results": {"notes": ["By Löwdin's projections, As's p orbital along the axis of Vzz holds 1.70 electrons, and the two across it 1.47 each on average. These counts move charge from anions to cations, so they compare only between sites with like neighbours, and to about 0.03 electron. In our tests such counts followed large changes of a gradient, but not always those of about 10%.", "At Rb, Zn1, Zn2 and Sb, a coarser mesh of k-points may change the gradient by up to a quarter, or by 0.04 × 10²¹ V/m² where it is small.", "The remaining notes are on the crystal's structure and ground state.", "The ground state's bands, in r²SCAN+rVV10, touch or overlap only slightly, and that functional can close a real gap."]}, "run_times": {"this_property": ["r²SCAN+rVV10 single point with electric field gradients (6 atoms, 2,888 k-points): 28 s on 16 vCPUs (Intel Xeon).", "r²SCAN+rVV10 single point with electric field gradients (6 atoms, 1,350 k-points): 72 s on 4 vCPUs (Intel Xeon).", "r²SCAN+rVV10 single point (6 atoms, 605 k-points): 48 s on 4 vCPUs (Intel Xeon).", "Together these used 15 vCPU-minutes."]}}